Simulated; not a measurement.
{"formula": "RuSn6Bi2", "space_group": "P-62m", "property": "plasma frequency and Fermi velocity", "method": {"name": "r²SCAN+rVV10", "program": "The DFT code and BoltzTraP2 26.3.1", "known_error": "In our tests on 28 metals, its plasma frequencies missed the measured ones by 13% in the median and were mostly too high, most of all in the magnets Fe and FeSn, at 1.7 and 2.6 times the measured."}, "notes": ["BoltzTraP2 interpolated the bands from 90 irreducible k-points. The sums over the Fermi surface are at 300 K, without spin–orbit coupling. The plasma frequency is Drude's, unscreened. All electrons are taken to have one mean free path λ, which isn't calculated. Correlations that make electrons heavier are left out."], "structure": {"cell": {"a": 8.112, "c": 4.158}, "sites": [["Ru", "1a", 0, 0, 0], ["Sn", "3f", 0.3468, 0, 0], ["Sn", "3g", 0.7706, 0, 0.5], ["Bi", "2d", "1/3", "2/3", 0.5]], "relaxed_in": "r²SCAN+rVV10", "starting_structure": "a calculated one from the Alexandria database"}, "values": {"plasma_frequency_eV": 4.16, "rms_fermi_velocity_1e5_m_per_s": 5.98, "resistivity_times_mean_free_path_1e-16_ohm_m2": 18.1, "lowest_plasma_frequency_eV": 3.71, "highest_plasma_frequency_eV": 4.93, "resistivity_times_mean_free_path_along_best_axis_1e-16_ohm_m2": 11.8, "resistivity_times_mean_free_path_along_worst_axis_1e-16_ohm_m2": 24.5}, "ground_state": {"method": "r²SCAN+rVV10", "program": "dft", "energy_above_hull_meV_per_atom": 119, "magnetic_order": "none"}, "notes_on_the_results": {"notes": ["The plasma frequency is 3.71 eV in the ab plane and 4.93 along c, with a root mean square of 4.16. On their own k-mesh, these sums have 0.49 states per eV and atom at the Fermi level.", "The resistivity times λ is 24.5 × 10⁻¹⁶ Ω m² in the ab plane and 11.8 along c, with a harmonic mean of 18.1."]}, "run_times": {"this_property": ["r²SCAN+rVV10 single point with band energies (9 atoms, 250 k-points, bands at 42 k-points): 30 s on 4 vCPUs (Intel Xeon).", "r²SCAN+rVV10 single point with band energies, 2 runs (9 atoms, 250 k-points): 18 s (bands at 90 k-points) and 42 s (bands at 320 k-points) on 16 vCPUs (Intel Xeon).", "BoltzTraP2, band interpolation and Boltzmann transport, 2 runs (9 atoms, 7 bands): 6 s (42 irreducible k-points) and 6 s (90 irreducible k-points) on 4 vCPUs (AMD EPYC).", "Together these used 19 vCPU-minutes."]}}